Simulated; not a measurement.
{"series": "Films of melt-quenched TaN between two crystals of Si-terminated CoSi2(111)", "what_changes": "the film's thickness", "about": "These values are gathered from the members' own records, and the series may have further members that aren't given here. A pair of members is compared in the methods that have both. The methods disagree on it if two put it in opposite orders, each by more than any stated margin, and it's otherwise too close to tell if one is within that margin. Signs are counted likewise. A percentage is null where the mean size is within the margin. Agreement between methods doesn't show that they're right.", "quantities": [{"quantity": "the specific resistance at 300 K, in fΩ m²", "methods_and_checks": ["Landauer transmission at zero bias between perfect leads, by plane-wave DFT, with every method on one structure. The value is 1/G − (1/G₁ + 1/G₂)/2, where G₁ and G₂ are the ballistic conductances of the two leads alone. Each quenched film is another random sample. In our first ten, a film's three samples spanned a median 19% in resistance, and 5% (but up to 42%) in rigid work. So a difference of that size between members may be chance, however well the methods agree on it. This method missed its lab check. On sharp joins of 27 pairs of elemental metals, the main method differed from the resistances measured in cold, mostly sputtered multilayers by a factor of 1.8 on average, with 16 too high, and several off by over threefold. A magnet counted by a quarter of the sum of its two spins' resistances. Without the 4 pairs that mix most in those samples the mean factor was 1.6. Where two pairs' measurements differ by over 75%, it ordered them rightly 83% of the time. Through a layer of h-BN it was many orders of magnitude under the one measurement, whose transferred sheet may not have been in clean contact. We found no usable measurement for a conducting liner, a residue or a compound's join."], "members": [{"member": "about 5 Å of melt-quenched TaN", "note": "With only 15 heavy atoms, the film is too small to be called ordered or disordered. Of its 15 N atoms, the lower lead bonds to 5 and the upper to 3. So its formula is only what was put in, and its own metal has less N to itself than in bulk TaN. Other samples, in r²SCAN: 4.49 (0.19 J/m² higher) and 3.06 (0.41 J/m² higher).", "r²SCAN": 3.87, "PBEsol": 3.47, "LAK": 4.28}, {"member": "about 10 Å of melt-quenched TaN", "note": "The film is disordered, apart from any layering: in its most ordered slice of 16 heavy atoms, the strongest Bragg peak off the normal has 0.69 of a lattice's amplitude, against 0.70 for random places. Of its 31 N atoms, the lower lead bonds to 5 and the upper to 1. Other samples, in r²SCAN: 6.14 (0.16 J/m² higher) and 7.23 (0.27 J/m² higher).", "r²SCAN": 4.63, "PBEsol": 4.31, "LAK": 5.0}], "agreement": {"margin": 0.02, "all methods": {"on_each_member's_sign": {"agree": 2, "disagree": 0}, "on_each_pair's_order": {"agree": 1, "disagree": 0}}, "PBEsol against r²SCAN": {"on_each_member's_sign": {"agree": 2, "disagree": 0}, "on_each_pair's_order": {"agree": 1, "disagree": 0}, "mean_difference": -0.36, "mean_absolute_difference_as_percent_of_the_mean_size": 8.5, "mean_absolute_difference_in_changes_between_members_as_percent_of_their_mean_size": 10.5}, "LAK against r²SCAN": {"on_each_member's_sign": {"agree": 2, "disagree": 0}, "on_each_pair's_order": {"agree": 1, "disagree": 0}, "mean_difference": 0.39, "mean_absolute_difference_as_percent_of_the_mean_size": 9.2, "mean_absolute_difference_in_changes_between_members_as_percent_of_their_mean_size": 5.3}}}, {"quantity": "the least rigid work of separation that was found, in J/m²", "methods_and_checks": ["Plane-wave DFT, at 0 K, with the other methods as single points. Each quenched film is another random sample. In our first ten, a film's three samples spanned a median 19% in resistance, and 5% (but up to 42%) in rigid work. So a difference of that size between members may be chance, however well the methods agree on it. The stack is parted at the weakest rigid cut that was found, which may run through the film, along one of its faces or just inside a lead. The rigid work of separation leaves each half's atoms as they were. Works of adhesion missed our lab check, on 12 similar pairs, nearly all with Cu. Clean cells at 0 K differed from the measurements, most of which were made hot, by 99% of their size on average (10 too high)."], "members": [{"member": "about 5 Å of melt-quenched TaN", "note": "With only 15 heavy atoms, the film is too small to be called ordered or disordered. Of its 15 N atoms, the lower lead bonds to 5 and the upper to 3. So its formula is only what was put in, and its own metal has less N to itself than in bulk TaN. The cut parts the whole film cleanly from the lower lead. Other samples, in r²SCAN: 3.52 and 3.52.", "r²SCAN": 3.37, "PBEsol": 3.52, "RPBE": 2.72}, {"member": "about 10 Å of melt-quenched TaN", "note": "The film is disordered, apart from any layering: in its most ordered slice of 16 heavy atoms, the strongest Bragg peak off the normal has 0.69 of a lattice's amplitude, against 0.70 for random places. Of its 31 N atoms, the lower lead bonds to 5 and the upper to 1. The cut parts the whole film cleanly from the lower lead. Other samples, in r²SCAN: 3.50 and 3.45.", "r²SCAN": 3.33, "PBEsol": 3.53, "RPBE": 2.68}], "agreement": {"margin": 0.05, "all methods": {"on_each_member's_sign": {"agree": 2, "disagree": 0}, "on_each_pair's_order": {"agree": 0, "disagree": 0, "too_close_to_tell": 1}}, "PBEsol against r²SCAN": {"on_each_member's_sign": {"agree": 2, "disagree": 0}, "on_each_pair's_order": {"agree": 0, "disagree": 0, "too_close_to_tell": 1}, "mean_difference": 0.175, "mean_absolute_difference_as_percent_of_the_mean_size": 5.2, "mean_absolute_difference_in_changes_between_members_as_percent_of_their_mean_size": null}, "RPBE against r²SCAN": {"on_each_member's_sign": {"agree": 2, "disagree": 0}, "on_each_pair's_order": {"agree": 0, "disagree": 0, "too_close_to_tell": 1}, "mean_difference": -0.65, "mean_absolute_difference_as_percent_of_the_mean_size": 19.4, "mean_absolute_difference_in_changes_between_members_as_percent_of_their_mean_size": null}}}]}